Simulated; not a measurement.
{"formula": "K4MgCdSn2", "space_group": "P-6m2", "property": "optical response and colour of a metal", "method": {"name": "r²SCAN", "program": "dft", "known_error": "In our tests on 21 metals, its reflectance near 633 nm missed the measured one by 4 percentage points in the median, but by 19 to 28 in copper, TiN and AuAl₂, and in an earlier test by 38 in VN."}, "notes": ["The spectrum is that of independent particles, without local fields or spin–orbit coupling. The free electrons' damping isn't calculated, but taken as 0.1 eV. The transitions between bands are smeared by 0.1 eV, and their lifetimes, which would smooth peaks and dips, are left out.", "A reflectance is a flat surface's at normal incidence, and the colour is that of its mirror reflection in daylight. They and ε are means over polarisations. The film is free-standing and has that mean ε, and the sunlight is AM1.5G. The sphere is far smaller than the wavelength, and a value for a range is a mean over photon energy. The dip is the lowest clear local minimum from 390 to 750 nm, and its place is only rough.", "The remaining notes are on the crystal's structure and ground state.", "The ground state's two gaps alone don't show whether spin–orbit coupling has inverted the bands."], "caution": "Some of these results are doubtful; see the notes after them.", "values": {"unscreened_plasma_energy_of_free_electrons_eV": null, "polarisation_of_plasmon_and_onset": "none, as they are those of the mean ε", "lowest_plasmon_eV": null, "interband_onset_eV": null, "reflectance_percent": {"450 nm": 51, "550 nm": 48, "633 nm": 46, "650 nm": 44}, "permittivity_at_633_nm": {"ε1": 12, "ε2": 17}, "dip_in_reflectance": {"wavelength_nm": 420, "reflectance_percent": 46}, "interband_ε2": {"0.5 eV": 5.6, "0.75 eV": 5.7, "1 eV": 13, "1.25 eV": 13, "1.5 eV": 10, "2 eV": 18, "3 eV": 9.1, "5 eV": 2.5}, "colour_CIELAB": {"L*": 75, "a*": 1, "b*": -2, "C*": 2}, "sunlight_absorbed_by_an_opaque_piece_percent": 57, "daylight_through_a_10_nm_film_percent": 25, "width_of_hyperbolic_range_eV": 0.0, "absorption_of_a_small_sphere_in_water_um2_per_um3": {"400 to 700 nm": 15, "700 to 1350 nm": 4.1}, "mean_interband_ε2_from_800_to_2500_nm": 10}, "structure": {"cell": {"a": 5.238, "c": 12.176}, "sites": [["K", "2g", 0, 0, 0.3388], ["K", "2h", "1/3", "2/3", 0.165], ["Mg", "1e", "2/3", "1/3", 0], ["Cd", "1f", "2/3", "1/3", 0.5], ["Sn", "1a", 0, 0, 0], ["Sn", "1d", "1/3", "2/3", 0.5]], "relaxed_in": "r²SCAN", "starting_structure": "a calculated one from the Open Quantum Materials Database"}, "ground_state": {"method": "r²SCAN", "program": "dft", "energy_above_hull_meV_per_atom": 23, "magnetic_order": "none"}, "notes_on_the_results": {"notes": ["In this method it is a semimetal, whose few free carriers depend on how the Fermi level is smeared. Their plasma energy comes out about 0.5 eV (0.6 across c and 0.1 along c), which is too rough to count as a value, and the plasmon gets none either.", "Up to 8 eV, the mean ε₂ of the transitions between bands has local peaks of 16 at 1.2 eV and 19 at 2.1 eV. It is already over 1 at 0.3 eV, the lowest energy that is looked at, so no onset is given.", "At 633 nm, depending on the polarisation, it reflects 47% across c and 43% along c, a contrast of 4 points.", "Between 0.5 and 5 eV, a small sphere of it in water absorbs with its most prominent peak at 4.86 eV, where its cross-section for each volume is 162 μm² per μm³ and ε is −2.3 + 1.8i. The sphere's plasmon needs ε₁ near −3.5 and a small ε₂.", "From 2.39 eV to 3.59 eV, ε₁ is negative for one polarisation and positive for another, and that is the widest of several such stretches. But to count as hyperbolic it has to be larger in size than ε₂ in both, and no such range is 0.05 eV wide. Within that stretch it comes nearest at 2.80 eV, where ε is −7.7 + 10i across c and 6.3 + 5.5i along c.", "The remaining notes are on the crystal's structure and ground state.", "The ground state's bands, in r²SCAN, touch or overlap only slightly, and that functional can close a real gap."]}, "run_times": {"this_property": ["r²SCAN single point with independent-particle optics (8 atoms, 324 k-points, 125 bands, k·p interpolation between the k-points): 94 s on 4 vCPUs (Intel Xeon)."]}}